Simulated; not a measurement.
{"formula": "Eu(SO4)(OH)", "space_group": "P2_1/c", "property": "infrared spectrum", "method": {"name": "r²SCAN, from the harmonic vibrations at Γ and the Born charges, with those charges from Berry phases, and with the electronic permittivity in HSE06", "program": "dft", "known_error": "In our tests of r²SCAN on 200 measured infrared and Raman lines of 41 crystals, half of the frequencies were within 1.6% and nine in ten within 7%, soft ones worst, but no intensity was compared with a measurement; none of those tests was on a magnet."}, "notes": ["In our tests HSE06's electronic permittivity was 5% below the measured one in MnO, but 20 and 51% above it in two compounds of Eu.", "By symmetry, the optical modes are 24Ag + 24Bg, seen in Raman spectra alone; and 23Au + 22Bu, seen in infrared spectra alone.", "Only a few kinds of bond are examined in naming a mode's motion, so it may also stretch others.", "The lines are at their harmonic, transverse frequencies. Stability away from Γ wasn't calculated. Intensities are areas, averaged over directions and for a mole of the formula as it's written. A relative one has the largest as 100, and is null where symmetry forbids the line. Brackets give the direction of the field that is absorbed. Only the main shares of the kinetic energy are given.", "Harmonic stretches of bonds to H lie several per cent above the real ones.", "The remaining notes are on the crystal's structure and ground state.", "r²SCAN puts Eu's filled 4f levels too high, which narrows the gap of a compound of divalent Eu or closes it, and its volume can be 5% too small. It also binds trivalent Eu too weakly, by about 0.6 eV for each Eu atom beyond its usual error, in our test against measurement.", "Beside the open 4f shell of trivalent Ce, Eu or Yb, the gap in r²SCAN usually opens at the 4f levels, and was 4 to 8 times too narrow in our tests on five oxides.", "r²SCAN can choose the wrong magnetic order, or give one to a crystal that really has none."], "caution": "The crystal's structure or ground state is in some doubt; see the notes after the results.", "structure": {"cell": {"a": 4.456, "b": 12.336, "c": 6.984, "beta": 111.12}, "sites": [["Eu", "4e", 0.1614, 0.063, 0.3015], ["H", "4e", 0.2064, 0.6533, -0.028], ["S", "4e", 0.4104, 0.1466, 0.892], ["O", "4e", 0.1969, 0.0692, 0.9506], ["O", "4e", 0.2377, 0.2493, 0.8268], ["O", "4e", 0.2287, 0.5829, 0.0379], ["O", "4e", 0.297, 0.6649, 0.4295], ["O", "4e", 0.4802, 0.0984, 0.7196]], "relaxed_in": "r²SCAN", "starting_structure": "a measured one from the Crystallography Open Database"}, "values": {"infrared_active_lines": 45, "strongest_line_cm-1": 1139, "its_intensity_km_per_mol": 1090, "total_intensity_km_per_mol": 6435, "highest_polar_longitudinal_frequency_cm-1": 3679, "lines": [{"frequency_cm-1": 39, "symmetry": "Au (∥ b)", "relative_intensity": 0, "raman_active": false, "kinetic_energy": "Eu 63%, O 26%"}, {"frequency_cm-1": 66, "symmetry": "Au (∥ b)", "relative_intensity": 0, "raman_active": false, "kinetic_energy": "Eu 83%"}, {"frequency_cm-1": 90, "symmetry": "Ag", "relative_intensity": null, "raman_active": true, "kinetic_energy": "Eu 67%, O 24%"}, {"frequency_cm-1": 96, "symmetry": "Ag", "relative_intensity": null, "raman_active": true, "kinetic_energy": "Eu 78%"}, {"frequency_cm-1": 99, "symmetry": "Bg", "relative_intensity": null, "raman_active": true, "kinetic_energy": "Eu 77%, O 17%"}, {"frequency_cm-1": 114, "symmetry": "Au (∥ b)", "relative_intensity": 0, "raman_active": false, "kinetic_energy": "O 76%, Eu 16%"}, {"frequency_cm-1": 115, "symmetry": "Bg", "relative_intensity": null, "raman_active": true, "kinetic_energy": "Eu 65%, O 28%"}, {"frequency_cm-1": 117, "symmetry": "Ag", "relative_intensity": null, "raman_active": true, "kinetic_energy": "O 63%, S 23%", "motion": "shifts SO₄ groups"}, {"frequency_cm-1": 118, "symmetry": "Bu (⊥ b)", "relative_intensity": 2, "raman_active": false, "kinetic_energy": "Eu 66%, O 30%"}, {"frequency_cm-1": 122, "symmetry": "Bg", "relative_intensity": null, "raman_active": true, "kinetic_energy": "O 54%, Eu 39%"}, {"frequency_cm-1": 124, "symmetry": "Bg", "relative_intensity": null, "raman_active": true, "kinetic_energy": "O 51%, Eu 34%"}, {"frequency_cm-1": 128, "symmetry": "Bu (⊥ b)", "relative_intensity": 15, "raman_active": false, "kinetic_energy": "O 57%, Eu 31%"}, {"frequency_cm-1": 131, "symmetry": "Ag", "relative_intensity": null, "raman_active": true, "kinetic_energy": "O 55%, Eu 27%, S 18%", "motion": "shifts SO₄ groups"}, {"frequency_cm-1": 136, "symmetry": "Bu (⊥ b)", "relative_intensity": 19, "raman_active": false, "kinetic_energy": "O 44%, Eu 43%"}, {"frequency_cm-1": 137, "symmetry": "Au (∥ b)", "relative_intensity": 0, "raman_active": false, "kinetic_energy": "O 76%, Eu 16%", "motion": "turns SO₄ groups"}, {"frequency_cm-1": 138, "symmetry": "Ag", "relative_intensity": null, "raman_active": true, "kinetic_energy": "O 89%", "motion": "turns SO₄ groups"}, {"frequency_cm-1": 141, "symmetry": "Bg", "relative_intensity": null, "raman_active": true, "kinetic_energy": "O 74%, Eu 26%", "motion": "turns SO₄ groups"}, {"frequency_cm-1": 142, "symmetry": "Ag", "relative_intensity": null, "raman_active": true, "kinetic_energy": "Eu 64%, O 31%"}, {"frequency_cm-1": 156, "symmetry": "Bu (⊥ b)", "relative_intensity": 2, "raman_active": false, "kinetic_energy": "O 93%", "motion": "turns SO₄ groups"}, {"frequency_cm-1": 159, "symmetry": "Au (∥ b)", "relative_intensity": 1, "raman_active": false, "kinetic_energy": "O 87%", "motion": "turns SO₄ groups"}, {"frequency_cm-1": 163, "symmetry": "Bg", "relative_intensity": null, "raman_active": true, "kinetic_energy": "O 69%, Eu 26%", "motion": "turns SO₄ groups"}, {"frequency_cm-1": 167, "symmetry": "Au (∥ b)", "relative_intensity": 0, "raman_active": false, "kinetic_energy": "O 79%"}, {"frequency_cm-1": 168, "symmetry": "Bu (⊥ b)", "relative_intensity": 3, "raman_active": false, "kinetic_energy": "O 84%", "motion": "stretches Eu–O"}, {"frequency_cm-1": 184, "symmetry": "Bg", "relative_intensity": null, "raman_active": true, "kinetic_energy": "O 77%"}, {"frequency_cm-1": 192, "symmetry": "Bu (⊥ b)", "relative_intensity": 3, "raman_active": false, "kinetic_energy": "O 72%, S 22%", "motion": "shifts SO₄ groups"}, {"frequency_cm-1": 194, "symmetry": "Ag", "relative_intensity": null, "raman_active": true, "kinetic_energy": "O 81%", "motion": "turns SO₄ groups"}, {"frequency_cm-1": 194, "symmetry": "Au (∥ b)", "relative_intensity": 25, "raman_active": false, "kinetic_energy": "O 54%, Eu 33%"}, {"frequency_cm-1": 202, "symmetry": "Bg", "relative_intensity": null, "raman_active": true, "kinetic_energy": "O 76%, S 17%", "motion": "stretches Eu–O"}, {"frequency_cm-1": 203, "symmetry": "Au (∥ b)", "relative_intensity": 0, "raman_active": false, "kinetic_energy": "O 79%, S 17%", "motion": "stretches Eu–O"}, {"frequency_cm-1": 204, "symmetry": "Ag", "relative_intensity": null, "raman_active": true, "kinetic_energy": "O 85%", "motion": "turns SO₄ groups"}, {"frequency_cm-1": 211, "symmetry": "Ag", "relative_intensity": null, "raman_active": true, "kinetic_energy": "O 74%, S 15%", "motion": "stretches Eu–O"}, {"frequency_cm-1": 212, "symmetry": "Bu (⊥ b)", "relative_intensity": 1, "raman_active": false, "kinetic_energy": "O 85%", "motion": "turns SO₄ groups"}, {"frequency_cm-1": 221, "symmetry": "Bg", "relative_intensity": null, "raman_active": true, "kinetic_energy": "O 68%, S 18%"}, {"frequency_cm-1": 264, "symmetry": "Ag", "relative_intensity": null, "raman_active": true, "kinetic_energy": "O 90%", "motion": "shifts OH groups"}, {"frequency_cm-1": 268, "symmetry": "Bg", "relative_intensity": null, "raman_active": true, "kinetic_energy": "O 85%", "motion": "shifts OH groups"}, {"frequency_cm-1": 270, "symmetry": "Bu (⊥ b)", "relative_intensity": 9, "raman_active": false, "kinetic_energy": "O 92%", "motion": "shifts OH groups"}, {"frequency_cm-1": 270, "symmetry": "Au (∥ b)", "relative_intensity": 0, "raman_active": false, "kinetic_energy": "O 94%", "motion": "shifts OH groups"}, {"frequency_cm-1": 336, "symmetry": "Au (∥ b)", "relative_intensity": 5, "raman_active": false, "kinetic_energy": "O 88%", "motion": "shifts OH groups"}, {"frequency_cm-1": 336, "symmetry": "Bg", "relative_intensity": null, "raman_active": true, "kinetic_energy": "O 90%", "motion": "shifts OH groups"}, {"frequency_cm-1": 338, "symmetry": "Ag", "relative_intensity": null, "raman_active": true, "kinetic_energy": "O 90%", "motion": "shifts OH groups"}, {"frequency_cm-1": 342, "symmetry": "Bu (⊥ b)", "relative_intensity": 3, "raman_active": false, "kinetic_energy": "O 86%", "motion": "shifts OH groups"}, {"frequency_cm-1": 359, "symmetry": "Au (∥ b)", "relative_intensity": 1, "raman_active": false, "kinetic_energy": "O 87%", "motion": "shifts OH groups"}, {"frequency_cm-1": 362, "symmetry": "Bu (⊥ b)", "relative_intensity": 7, "raman_active": false, "kinetic_energy": "O 86%", "motion": "shifts OH groups"}, {"frequency_cm-1": 382, "symmetry": "Bg", "relative_intensity": null, "raman_active": true, "kinetic_energy": "O 93%", "motion": "shifts OH groups"}, {"frequency_cm-1": 383, "symmetry": "Ag", "relative_intensity": null, "raman_active": true, "kinetic_energy": "O 92%", "motion": "shifts OH groups"}, {"frequency_cm-1": 448, "symmetry": "Bg", "relative_intensity": null, "raman_active": true, "kinetic_energy": "O 99%", "motion": "bends SO₄ groups"}, {"frequency_cm-1": 449, "symmetry": "Ag", "relative_intensity": null, "raman_active": true, "kinetic_energy": "O 100%", "motion": "bends SO₄ groups"}, {"frequency_cm-1": 452, "symmetry": "Au (∥ b)", "relative_intensity": 0, "raman_active": false, "kinetic_energy": "O 99%", "motion": "bends SO₄ groups"}, {"frequency_cm-1": 453, "symmetry": "Bu (⊥ b)", "relative_intensity": 0, "raman_active": false, "kinetic_energy": "O 99%", "motion": "bends SO₄ groups"}, {"frequency_cm-1": 460, "symmetry": "Ag", "relative_intensity": null, "raman_active": true, "kinetic_energy": "O 99%", "motion": "bends SO₄ groups"}, {"frequency_cm-1": 474, "symmetry": "Bg", "relative_intensity": null, "raman_active": true, "kinetic_energy": "O 99%", "motion": "bends SO₄ groups"}, {"frequency_cm-1": 475, "symmetry": "Bu (⊥ b)", "relative_intensity": 0, "raman_active": false, "kinetic_energy": "O 97%", "motion": "bends SO₄ groups"}, {"frequency_cm-1": 490, "symmetry": "Au (∥ b)", "relative_intensity": 0, "raman_active": false, "kinetic_energy": "O 99%", "motion": "bends SO₄ groups"}, {"frequency_cm-1": 584, "symmetry": "Bu (⊥ b)", "relative_intensity": 6, "raman_active": false, "kinetic_energy": "O 70%, S 27%", "motion": "bends SO₄ groups"}, {"frequency_cm-1": 585, "symmetry": "Ag", "relative_intensity": null, "raman_active": true, "kinetic_energy": "O 68%, S 29%", "motion": "bends SO₄ groups"}, {"frequency_cm-1": 590, "symmetry": "Au (∥ b)", "relative_intensity": 4, "raman_active": false, "kinetic_energy": "O 72%, S 28%", "motion": "bends SO₄ groups"}, {"frequency_cm-1": 592, "symmetry": "Bg", "relative_intensity": null, "raman_active": true, "kinetic_energy": "O 70%, S 30%", "motion": "bends SO₄ groups"}, {"frequency_cm-1": 597, "symmetry": "Au (∥ b)", "relative_intensity": 10, "raman_active": false, "kinetic_energy": "O 68%, S 30%", "motion": "bends SO₄ groups"}, {"frequency_cm-1": 609, "symmetry": "Bu (⊥ b)", "relative_intensity": 5, "raman_active": false, "kinetic_energy": "O 73%, S 26%", "motion": "bends SO₄ groups"}, {"frequency_cm-1": 612, "symmetry": "Ag", "relative_intensity": null, "raman_active": true, "kinetic_energy": "O 70%, S 24%", "motion": "bends SO₄ groups"}, {"frequency_cm-1": 617, "symmetry": "Bu (⊥ b)", "relative_intensity": 16, "raman_active": false, "kinetic_energy": "O 72%, S 23%", "motion": "bends SO₄ groups"}, {"frequency_cm-1": 620, "symmetry": "Bg", "relative_intensity": null, "raman_active": true, "kinetic_energy": "O 77%, S 22%", "motion": "bends SO₄ groups"}, {"frequency_cm-1": 620, "symmetry": "Ag", "relative_intensity": null, "raman_active": true, "kinetic_energy": "O 75%, S 24%", "motion": "bends SO₄ groups"}, {"frequency_cm-1": 628, "symmetry": "Bg", "relative_intensity": null, "raman_active": true, "kinetic_energy": "O 76%, S 22%", "motion": "bends SO₄ groups"}, {"frequency_cm-1": 629, "symmetry": "Au (∥ b)", "relative_intensity": 1, "raman_active": false, "kinetic_energy": "O 77%, S 22%", "motion": "bends SO₄ groups"}, {"frequency_cm-1": 740, "symmetry": "Bu (⊥ b)", "relative_intensity": 16, "raman_active": false, "kinetic_energy": "H 84%, O 15%", "motion": "turns OH groups"}, {"frequency_cm-1": 745, "symmetry": "Ag", "relative_intensity": null, "raman_active": true, "kinetic_energy": "H 83%, O 16%", "motion": "turns OH groups"}, {"frequency_cm-1": 756, "symmetry": "Au (∥ b)", "relative_intensity": 6, "raman_active": false, "kinetic_energy": "H 88%", "motion": "turns OH groups"}, {"frequency_cm-1": 762, "symmetry": "Bg", "relative_intensity": null, "raman_active": true, "kinetic_energy": "H 90%", "motion": "turns OH groups"}, {"frequency_cm-1": 829, "symmetry": "Ag", "relative_intensity": null, "raman_active": true, "kinetic_energy": "H 93%", "motion": "turns OH groups"}, {"frequency_cm-1": 829, "symmetry": "Bu (⊥ b)", "relative_intensity": 24, "raman_active": false, "kinetic_energy": "H 92%", "motion": "turns OH groups"}, {"frequency_cm-1": 830, "symmetry": "Au (∥ b)", "relative_intensity": 0, "raman_active": false, "kinetic_energy": "H 92%", "motion": "turns OH groups"}, {"frequency_cm-1": 831, "symmetry": "Bg", "relative_intensity": null, "raman_active": true, "kinetic_energy": "H 94%", "motion": "turns OH groups"}, {"frequency_cm-1": 974, "symmetry": "Au (∥ b)", "relative_intensity": 26, "raman_active": false, "kinetic_energy": "O 76%, S 23%", "motion": "stretches S–O"}, {"frequency_cm-1": 987, "symmetry": "Bu (⊥ b)", "relative_intensity": 27, "raman_active": false, "kinetic_energy": "O 78%, S 21%", "motion": "stretches S–O"}, {"frequency_cm-1": 989, "symmetry": "Bg", "relative_intensity": null, "raman_active": true, "kinetic_energy": "O 83%, S 16%", "motion": "stretches S–O"}, {"frequency_cm-1": 992, "symmetry": "Ag", "relative_intensity": null, "raman_active": true, "kinetic_energy": "O 81%, S 19%", "motion": "stretches S–O"}, {"frequency_cm-1": 1058, "symmetry": "Au (∥ b)", "relative_intensity": 15, "raman_active": false, "kinetic_energy": "O 80%, S 20%", "motion": "stretches S–O"}, {"frequency_cm-1": 1065, "symmetry": "Bu (⊥ b)", "relative_intensity": 46, "raman_active": false, "kinetic_energy": "O 77%, S 23%", "motion": "stretches S–O"}, {"frequency_cm-1": 1067, "symmetry": "Bg", "relative_intensity": null, "raman_active": true, "kinetic_energy": "O 74%, S 25%", "motion": "stretches S–O"}, {"frequency_cm-1": 1069, "symmetry": "Ag", "relative_intensity": null, "raman_active": true, "kinetic_energy": "O 75%, S 25%", "motion": "stretches S–O"}, {"frequency_cm-1": 1127, "symmetry": "Bu (⊥ b)", "relative_intensity": 59, "raman_active": false, "kinetic_energy": "O 57%, S 43%", "motion": "stretches S–O antisymmetrically"}, {"frequency_cm-1": 1129, "symmetry": "Ag", "relative_intensity": null, "raman_active": true, "kinetic_energy": "O 57%, S 42%", "motion": "stretches S–O antisymmetrically"}, {"frequency_cm-1": 1139, "symmetry": "Au (∥ b)", "relative_intensity": 100, "raman_active": false, "kinetic_energy": "O 57%, S 42%", "motion": "stretches S–O antisymmetrically"}, {"frequency_cm-1": 1163, "symmetry": "Ag", "relative_intensity": null, "raman_active": true, "kinetic_energy": "O 57%, S 42%", "motion": "stretches S–O antisymmetrically"}, {"frequency_cm-1": 1170, "symmetry": "Bu (⊥ b)", "relative_intensity": 76, "raman_active": false, "kinetic_energy": "O 58%, S 41%", "motion": "stretches S–O antisymmetrically"}, {"frequency_cm-1": 1173, "symmetry": "Bg", "relative_intensity": null, "raman_active": true, "kinetic_energy": "O 57%, S 43%", "motion": "stretches S–O antisymmetrically"}, {"frequency_cm-1": 1191, "symmetry": "Au (∥ b)", "relative_intensity": 15, "raman_active": false, "kinetic_energy": "O 58%, S 42%", "motion": "stretches S–O antisymmetrically"}, {"frequency_cm-1": 1229, "symmetry": "Bg", "relative_intensity": null, "raman_active": true, "kinetic_energy": "O 58%, S 42%", "motion": "stretches S–O antisymmetrically"}, {"frequency_cm-1": 3669, "symmetry": "Au (∥ b)", "relative_intensity": 35, "raman_active": false, "kinetic_energy": "H 94%", "motion": "stretches O–H"}, {"frequency_cm-1": 3671, "symmetry": "Bu (⊥ b)", "relative_intensity": 4, "raman_active": false, "kinetic_energy": "H 94%", "motion": "stretches O–H"}, {"frequency_cm-1": 3671, "symmetry": "Ag", "relative_intensity": null, "raman_active": true, "kinetic_energy": "H 94%", "motion": "stretches O–H"}, {"frequency_cm-1": 3676, "symmetry": "Bg", "relative_intensity": null, "raman_active": true, "kinetic_energy": "H 94%", "motion": "stretches O–H"}]}, "ground_state": {"method": "r²SCAN", "program": "dft", "energy_above_hull_meV_per_atom": 0, "magnetic_order": "ferromagnetic", "kind_of_order_is_decided_in_this_method": false}, "notes_on_the_results": {"notes": ["The Born charges, as means over directions and each element's atoms, are 4.15 for Eu, 0.44 for H, 4.37 for S and −1.79 for O. A line's dipole needn't follow from the mean Born charges, since their principal values run from −3.79 to −0.93 for O.", "The remaining notes are on the crystal's structure and ground state.", "Its Eu has a moment of about 6 μB, which marks it as trivalent, or nearly so. The real trivalent ion has no moment in its ground state, since its orbital moment, which is left out here, cancels its spin. r²SCAN also puts its one empty majority-spin 4f level at or just above the Fermi level, which closes any real gap or makes it far too narrow.", "The magnetic order is undecided, since the lowest states are too close to rank with confidence."]}, "run_times": {"this_property": ["r²SCAN finite-difference Γ-point phonons with their ground state (32 atoms, 108 k-points, spin-polarised): 85 min on 16 vCPUs (Intel Xeon).", "r²SCAN single point with Berry-phase polarisation, 49 runs (32 atoms, 162 k-points, spin-polarised): 25 s to 4.4 min each on 16 vCPUs, summing to 89 min.", "HSE06 single point (32 atoms, 24 k-points, spin-polarised): 3.7 min on 16 vCPUs (Intel Xeon).", "HSE06 DFPT permittivity and Born charges with their ground state (32 atoms, 24 k-points, further k-points of its own for the field's response, spin-polarised): 7.8 min on 32 vCPUs (AMD EPYC).", "Together these used 52 vCPU-hours."]}}